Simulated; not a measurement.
{"formula": "LiSbO2", "space_group": "P2_1/c", "property": "electric field gradients and quadrupole couplings", "method": {"name": "r²SCAN+rVV10", "program": "dft", "known_error": "In our tests on 74 crystals, 83 quadrupole couplings of various elements lay typically 10% from the measured ones, and within 25% four times in five, though small ones can be far off."}, "notes": ["The gradients are for atoms at rest. Vzz is the tensor's principal value of largest size. A coupling is the size of eQVzz/h, for the isotope's tabulated quadrupole moment Q (Stone, IAEA, INDC(NDS)-0833, 2021). A site's number counts its element's sites in the structure's order.", "Spin–orbit coupling is left out, which can move the gradients at and beside Sb. In our tests it moved some heavy elements' by next to nothing, and Bi's in Bi₂Se₃ by over half.", "The remaining notes are on the crystal's structure and ground state.", "The gap in r²SCAN+rVV10 is typically 20 to 30% too narrow, by our tests."], "caution": "Some of these results are doubtful; see the notes after them.", "values": {"sites": {"Li1": {"Vzz_1e21_V_per_m2": 0.153, "asymmetry": 0.69, "isotope": "7Li", "quadrupole_coupling_size_MHz": 0.148, "highest_NQR_line_MHz": 0.08}, "Li2": {"Vzz_1e21_V_per_m2": 0.153, "asymmetry": 0.71, "isotope": "7Li", "quadrupole_coupling_size_MHz": 0.148, "highest_NQR_line_MHz": 0.08}, "Sb1": {"Vzz_1e21_V_per_m2": -42.0, "asymmetry": 0.47, "Vzz_axis": "at 38° to its shortest bond (to O)", "isotope": "121Sb", "quadrupole_coupling_size_MHz": 551, "highest_NQR_line_MHz": 159}, "Sb2": {"Vzz_1e21_V_per_m2": -41.9, "asymmetry": 0.47, "Vzz_axis": "at 38° to its shortest bond (to O)", "isotope": "121Sb", "quadrupole_coupling_size_MHz": 550, "highest_NQR_line_MHz": 159}, "O1": {"Vzz_1e21_V_per_m2": -8.14, "asymmetry": 0.92, "isotope": "17O", "quadrupole_coupling_size_MHz": 5.04, "highest_NQR_line_MHz": 1.35}, "O2": {"Vzz_1e21_V_per_m2": 8.16, "asymmetry": 0.11, "isotope": "17O", "quadrupole_coupling_size_MHz": 5.05, "highest_NQR_line_MHz": 1.51}, "O3": {"Vzz_1e21_V_per_m2": 8.19, "asymmetry": 0.11, "isotope": "17O", "quadrupole_coupling_size_MHz": 5.07, "highest_NQR_line_MHz": 1.52}, "O4": {"Vzz_1e21_V_per_m2": -8.12, "asymmetry": 0.92, "isotope": "17O", "quadrupole_coupling_size_MHz": 5.02, "highest_NQR_line_MHz": 1.35}}}, "structure": {"cell": {"a": 4.866, "b": 17.654, "c": 5.507, "beta": 90.03}, "sites": [["Li", "4e", 0.2293, 0.2131, 0.4325], ["Li", "4e", 0.2705, 0.7132, 0.4057], ["Sb", "4e", 0.2482, 0.5981, 0.9536], ["Sb", "4e", 0.252, 0.0983, -0.0199], ["O", "4e", 0.1423, 0.6181, 0.607], ["O", "4e", 0.1677, 0.6963, 0.0708], ["O", "4e", 0.3324, 0.1964, 0.0976], ["O", "4e", 0.3576, 0.118, 0.6336]], "relaxed_in": "r²SCAN+rVV10", "starting_structure": "a calculated one from the Materials Project"}, "ground_state": {"method": "r²SCAN+rVV10", "program": "dft", "energy_above_hull_meV_per_atom": 7, "magnetic_order": "none"}, "notes_on_the_results": {"notes": ["By Löwdin's projections, Sb1's p orbital along the axis of Vzz holds 0.93 electrons, and the two across it 0.56 each on average; Sb2's p orbital along the axis of Vzz holds 0.93 electrons, and the two across it 0.56 each on average. These counts move charge from anions to cations, so they compare only between sites with like neighbours, and to about 0.03 electron. In our tests such counts followed large changes of a gradient, but not always those of about 10%.", "Where the asymmetry is near 1, Vzz's sign and axis say little.", "The remaining notes are on the crystal's structure and ground state.", "Learned potentials relaxed some other structures of this formula and put them higher, and DFT didn't calculate them, so one may still be lower."]}, "run_times": {"this_property": ["r²SCAN+rVV10 single point with electric field gradients (32 atoms, 100 k-points): 33 s on 16 vCPUs (AMD EPYC).", "r²SCAN+rVV10 single point (32 atoms, 100 k-points): 32 s on 16 vCPUs (AMD EPYC).", "Together these used 17 vCPU-minutes."]}}